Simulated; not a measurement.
{"material": "Pm-3m SrHg(110) on Pm-3m NiAl(110)", "family": "joints between two conductors", "design": {"substrate": "NiAl", "film": "SrHg", "fit": 1}, "method": "One abrupt interface between two stoichiometric slabs in vacuum, at 0 K, with the film strained to the substrate. Each crystal was relaxed beforehand in r²SCAN+rVV10 in VASP. The learned potential PET-MAD ranked its faces and endings, and with D3 chose the arrangement, and but for a ferromagnet set the film's thinning and inner displacements and each slab's far face, which DFT holds as they are. r²SCAN+rVV10 in our DFT code (PAW, 480 eV, dipole correction) relaxed up to 6 Å on each side of the interface, and the same atoms of each slab alone, for up to three pairs of endings. The values are those of the pair with the highest work of separation less what its two cuts cost in the potential.", "check_against_measurements": {"summary": "The works were compared with published values for 30 pairs. The 6 pairs of solid elements, whose values rest on estimated surface energies, were 0.27 J/m² off (root mean square), but the 24 of a metal on a carbide, nitride or boride, mostly measured as liquid drops and then raised by 28% (the median by which the solid metals' calculated surface energies exceed their liquids' measured surface tensions), were 1.3 J/m² too high on average, and their differences hardly beat predicting none (1.15 against 1.26 J/m²). The work functions of 41 faces, nearly all of elements, were 0.31 eV off, and 0.11 eV too low on average. Works between other compounds, and the distance, are unchecked. About a fifth of the library was added after this comparison: most of its magnets, ordered alloys and semimetals, every crystal of over 24 atoms, and those with Pr, Nd or a noble gas.", "properties": {"work of separation": {"bar": "missed, with an error in a change of 1.18 J/m², against a bar of 0.45 and 1.44 for predicting no change", "least_change_taken_as_resolved": "1.45 J/m²"}, "contact potential": {"bar": "missed, with an error in a change of 0.41 eV, against a bar of 0.30 and 0.82 for predicting no change", "least_change_taken_as_resolved": "0.45 eV"}}}, "warnings": ["Nothing tests whether the two crystals would react, or whether this interface could be grown. Other faces, endings or oxygen contents can give very different values."], "substrate": {"formula": "NiAl", "space_group": "Pm-3m", "lattice_lengths_A": [2.857, 2.857, 2.857], "face": "(110)", "cells_in_the_ending": 1, "outer_planes_before_relaxing": "NiAl, NiAl at 2.0 Å", "bare_work_function_eV": 4.88}, "film": {"formula": "SrHg", "space_group": "Pm-3m", "lattice_lengths_A": [3.949, 3.949, 3.949], "face": "(110)", "cells_in_the_ending": 1, "outer_planes_before_relaxing": "SrHg, SrHg at 2.8 Å", "bare_work_function_eV": 2.77}, "fit": "1 cell of SrHg(110) on 2 of NiAl(110), with [001] along [1-10], in 23.1 Å² and 34 atoms; the film is strained by +2.3% and +2.3% in the plane and −1.2% along its normal", "values": {"work_of_separation_J_per_m2": 1.89, "shortest_distance_across_A": 2.83, "contact_potential_eV": -2.11}, "standard_errors": {}, "definitions": {"work_of_separation_J_per_m2": "The energy to part the interface into two relaxed slabs, with the film still strained.", "shortest_distance_across_A": "The shortest distance between an atom of the substrate and one of the film.", "contact_potential_eV": "The film's work function less the substrate's, on the bare faces that join."}, "search": ["the learned potential PET-MAD, with D3's dispersion, relaxed 32 placings, and has a work of separation of 1.90 J/m² for this one", "NiAl ends, before relaxing and in one cell of its face, in NiAl, NiAl at 2.0 Å", "SrHg ends, before relaxing and in one cell of its face, in SrHg, SrHg at 2.8 Å"], "other_endings": [], "bonding": "shortest distance across 2.83 Å (Sr–Ni, the film's atom first); contacts within 1.17 times their covalent radii and 0.7 Å of both atoms' shortest: Sr–Ni 4.3 per nm² at 2.83 Å, Hg–Al 8.7 per nm² at 2.84–2.85 Å", "structure": {"cell_A": [[0.0, 4.041, 0.0], [-5.714, 0.0, 0.0], [0.0, 0.0, 38.4]], "symbols": "Ni Al Ni Al Ni Al Ni Al Ni Al Ni Al Ni Al Ni Al Ni Al Ni Al Ni Al Ni Al Sr Hg Sr Hg Sr Hg Sr Hg Sr Hg", "substrate_atoms": 24, "positions_from_the_learned_potential_A": [[-2.86, 2.02, 7.48], [-1.43, 0.0, 7.34], [-2.86, 4.04, 9.46], [-1.43, 2.02, 9.41], [-2.86, 2.02, 11.43], [-1.43, 4.04, 11.44], [-2.86, 0.0, 13.44], [-1.43, 2.02, 13.44], [-2.86, 2.02, 15.46], [-1.46, 0.0, 15.46], [-2.86, 4.04, 17.52], [-1.41, 2.02, 17.49], [-5.71, 2.02, 7.48], [-4.29, 0.0, 7.34], [-0.0, 4.04, 9.46], [-4.29, 2.02, 9.41], [-5.71, 2.02, 11.43], [-4.29, 4.04, 11.44], [-5.71, 4.04, 13.46], [-4.28, 2.02, 13.44], [-5.71, 2.02, 15.42], [-4.26, 0.0, 15.46], [-5.71, 0.0, 17.32], [-4.31, 2.02, 17.5], [-0.01, 4.02, 31.06], [-2.87, 2.0, 30.91], [-2.87, 4.02, 28.26], [-0.02, 2.0, 28.33], [-0.01, 4.02, 25.54], [-2.87, 2.0, 25.54], [-2.88, 4.02, 22.76], [-0.02, 2.0, 22.86], [-0.01, 4.03, 20.11], [-2.86, 2.0, 19.95]], "relaxed_positions_A": [[-2.86, 2.02, 7.48], [-1.43, 0.0, 7.34], [-2.86, 4.04, 9.46], [-1.43, 2.02, 9.41], [-2.86, 2.02, 11.43], [-1.43, 4.04, 11.44], [-2.86, 0.0, 13.45], [-1.43, 2.02, 13.46], [-2.86, 2.02, 15.52], [-1.46, -0.0, 15.48], [-2.86, 4.04, 17.53], [-1.4, 2.02, 17.55], [-5.71, 2.02, 7.48], [-4.29, 0.0, 7.34], [-0.0, 4.04, 9.46], [-4.29, 2.02, 9.41], [-5.71, 2.02, 11.43], [-4.29, 4.04, 11.44], [-5.71, 4.04, 13.47], [-4.28, 2.02, 13.46], [-5.72, 2.02, 15.46], [-4.26, -0.0, 15.48], [-5.72, -0.0, 17.33], [-4.31, 2.02, 17.55], [-0.01, 4.02, 31.01], [-2.87, 2.0, 30.87], [-2.87, 4.02, 28.21], [-0.01, 2.0, 28.29], [-0.01, 4.02, 25.49], [-2.87, 2.0, 25.49], [-2.87, 4.02, 22.78], [-0.01, 2.0, 22.85], [-0.01, 4.03, 20.16], [-2.86, 2.0, 19.99]], "largest_force_eV_per_A": 0.015}, "run_times": ["structure search with the learned potential PET-MAD and D3 (34 atoms): 83 s on 16 vCPUs (AMD EPYC).", "r²SCAN+rVV10 relaxation of a slab in our DFT code, 3 runs (10 to 34 atoms): 23 to 92 s each on 16 vCPUs (AMD EPYC).", "r²SCAN+rVV10 single point of a slab in our DFT code, 3 runs (10 to 34 atoms): 8 to 51 s each on 16 vCPUs (AMD EPYC)."]}